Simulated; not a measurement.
{"formula": "LuAl2", "space_group": "Fd-3m", "property": "relaxed structure and ground state", "method": {"name": "PBE+D3", "program": "dft", "in_general": "The crystal is relaxed with density functional theory in a plane-wave PAW code, using PBE+D3, with spin. That is PBE, a GGA functional, with the D3(BJ) correction for dispersion forces. DFT starts from a learned potential's guess (PET-MAD or PET-OMat) where that lies near the starting structure, and from the starting structure too where the guess goes far. A few collinear magnetic orders are tried wherever a moment survives, and the relaxation keeps the starting symmetry unless such an order lowers it. All this is at 0 K, for perfectly ordered crystals, without zero-point energy, spin–orbit coupling or a Hubbard U."}, "structure": {"origin_choice": 2, "cell": {"a": 7.651}, "sites": [["Lu", "8a", 0.125, 0.125, 0.125], ["Al", "16d", 0.5, 0.5, 0.5]], "relaxed_in": "PBE+D3", "starting_structure": "a calculated one from the Materials Project", "before_relaxation": {"space_group": "Fd-3m", "origin_choice": 2, "cell": {"a": 7.712}, "sites": [["Lu", "8a", 0.125, 0.125, 0.125], ["Al", "16d", 0.5, 0.5, 0.5]]}}, "values": {"volume_Å3_per_atom": 18.66, "density_g_per_cm3": 6.79, "formation_energy_eV_per_atom": -0.5, "band_gap_eV": 0.0, "magnetic_order": "none"}, "notes_on_the_results": {"notes": ["Relaxed LuAl₂: space group Fd-3m, 6 atoms in the primitive cell, 18.66 Å³ per atom, 6.79 g/cm³", "Neighbours: Lu has 12 Al at 3.17 Å and 4 Lu at 3.31 Å. Al has 6 Al at 2.70 Å and 6 Lu at 3.17 Å [icosahedron].", "Formation energy: −0.500 eV per atom, from hcp Lu (space group P6_3/mmc) and fcc Al (space group Fm-3m).", "Magnetism: no moments. No lower state came from starting with parallel or opposed spins.", "Band gap (PBE+D3): none, so it is a metal. The density of states at the Fermi level, averaged over about 0.1 eV, is 0.64 per eV per atom."]}, "run_times": {"this_calculation": ["PBE+D3 single point, 12 runs: from 4 s (6 atoms, 5×5×5 k-mesh, spin-polarised) to 10 s (12 atoms, 216 k-points, spin-polarised, light settings) on 4 vCPUs (AMD EPYC), summing to 70 s.", "PBE+D3 relaxation (6 atoms, 7×7×7 k-mesh, 5 steps): 5 s on 4 vCPUs (AMD EPYC).", "PBE+D3 single point with band energies (6 atoms, 432 k-points, bands at 72 k-points): 5 s on 4 vCPUs (AMD EPYC).", "s-dftd3, D3 dispersion energies at several volumes (6 atoms): 1 s on 4 vCPUs (AMD EPYC).", "Together these used 5.4 vCPU-minutes."]}}